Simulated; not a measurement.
{"formula": "CsNa2Cu3As2", "space_group": "R-3m", "property": "orbital make-up of the electronic states", "method": {"name": "r²SCAN, with Löwdin's projections of the states", "program": "our DFT code", "known_error": "In our tests on 61 crystals, our DFT code and VASP agreed within 0.05 eV on a centre and 1 point on a share nine times in ten, but another choice of orbitals often changes a share by 10 to 60% of itself, and typically moves a centre by 0.1 eV, or by 0.3 for an early metal's d and 0.7 for a metal's p."}, "notes": ["Our DFT code projects the states on free atoms' orbitals, made orthogonal by Löwdin's method, and our own script averages over energy, so counts and shares are approximate.", "A shell's centre is the mean energy of the middle 80% of its filled states, over all its element's atoms, and its marks are the means around their 10% and 90% points. Its count includes its share of the bonds, so a formally empty shell has one too.", "Energies are from the valence-band top, and states are counted down to −12 eV, or −17 for Cs 5p, As 4s and As 4p. A shell may have gaps between its marks, so its centre is a mean and needn't be a level. Weight in a distant band can pull a mark far out, and the centre too.", "The shares of the highest filled and the lowest empty state are means over any states that are degenerate with them. Those within 0.3 eV can differ, since a flatter band nearby can outweigh that state.", "The empty d shell of Cs isn't projected on, so the other atoms' shares take in part of that weight.", "These states are calculated without spin–orbit coupling, which would split Cs 5p."], "caution": "Some of these results are doubtful; see the notes after them.", "structure": {"cell": {"a": 5.262, "c": 24.19}, "sites": [["Cs", "3a", 0, 0, 0], ["Na", "6c", 0, 0, 0.4324], ["Cu", "9d", 0.5, 0, 0.5], ["As", "6c", 0, 0, 0.2412]], "relaxed_in": "r²SCAN", "starting_structure": "a calculated one, made by putting other elements into a structure from the Materials Project or the Crystallography Open Database and relaxing it with the learned potential PET-OMat"}, "values": {"filled_shells": {"Cs 5p": {"electrons_per_atom": 6.0, "centre_eV": -9.54, "lower_mark_eV": -9.7, "upper_mark_eV": -9.4}, "Cu 3d": {"electrons_per_atom": 9.8, "centre_eV": -2.62, "lower_mark_eV": -3.7, "upper_mark_eV": -1.6}, "As 4s": {"electrons_per_atom": 1.7, "centre_eV": -10.6, "lower_mark_eV": -11.3, "upper_mark_eV": -5.9}, "As 4p": {"electrons_per_atom": 4.4, "centre_eV": -2.35, "lower_mark_eV": -4.4, "upper_mark_eV": -0.8}}, "shares_within_0.3_eV_of_the_valence_band_top_percent": {"As 4p": 47, "Cu 3d": 41, "the rest": 12}, "shares_within_0.3_eV_of_the_conduction_band_bottom_percent": {"As 4p": 11, "Cu 3d": 3, "As 4s": 1, "the rest": 85}, "shares_of_the_highest_filled_state_percent": {"As 4p": 49, "Cu 3d": 41, "the rest": 10}, "shares_of_the_lowest_empty_state_percent": {"As 4p": 5, "As 4s": 1, "the rest": 93}}, "ground_state": {"method": "r²SCAN", "program": "our DFT code", "energy_above_hull_meV_per_atom": 0, "magnetic_order": "none"}, "notes_on_the_results": {"notes": ["The highest energy at which Cs 5p holds most of the states is −9.24 eV, and the next band begins 4.10 eV above that.", "The rest of the states lies in shells that aren't named, such as most elements' outer s, or in no orbital, as between the atoms. At the conduction-band bottom it is so large that the named shells are a poor description. Most metals' empty p shells aren't projected on, so their neighbours' counts and shares take in part of that weight.", "The remaining notes are on the crystal's structure and ground state.", "At its size, the gap in r²SCAN is typically 20 to 40% too narrow, by our tests, and can be under half the real one."]}, "run_times": {"this_property": ["Our DFT code, r²SCAN single point with density of states (8 atoms, 7×7×7 k-mesh, 13×13×13 k-mesh for the density of states): 12 s on 16 vCPUs (AMD EPYC)."]}}